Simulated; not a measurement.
{"formula": "Gd3MnI3", "space_group": "P2_1/m", "property": "magnetic ground state among collinear orders", "method": {"name": "r²SCAN+rVV10", "program": "dft", "known_error": "On oxides and halides that come out as metals without a U in our tests, it told rightly whether a magnet has a net moment or is an antiferromagnet in 25 of 44, and gave moments to 32 of 38 that have no magnetic order. Its competing phases and elements may have used any of our builds. Put on one zero, their energies agreed within 0.13 meV per atom in nine of ten, but about one magnetic run in fifty ended in another state."}, "notes": ["The moments are spins alone, and a site's is that within a sphere whose radius is about 0.4 of its atom's shortest bond.", "A label such as Gd1 counts that element's sites, in the structure's order.", "The values with spin–orbit coupling rest on a further run, with no atom moved and the spins started along c. All the others leave it out.", "Plain r²SCAN's moments in the antiferromagnetic metals that we tested were about right where the measured ones are large, but 1 to 2 μB too high where those are about 2 μB or less. Plain r²SCAN also gives moments, small or large, to many metals that have no magnetic order.", "Without a U, r²SCAN+rVV10 can turn an insulating oxide or halide with moments into a metal."], "caution": "Some of these results are doubtful; see the notes after them.", "structure": {"cell": {"a": 8.802, "b": 4.251, "c": 12.243, "beta": 95.32}, "sites": [["Gd", "2e", 0.0898, 0.25, 0.3198], ["Gd", "2e", 0.1648, 0.25, 0.857], ["Gd", "2e", 0.739, 0.25, 0.8949], ["Mn", "2e", 0.0293, 0.25, 0.0659], ["I", "2e", 0.1509, 0.25, 0.5993], ["I", "2e", 0.5578, 0.25, 0.1368], ["I", "2e", 0.6502, 0.25, 0.6341]], "relaxed_in": "r²SCAN+rVV10", "starting_structure": "a calculated one from the Open Quantum Materials Database"}, "values": {"magnetic_order": "antiferromagnetic", "kind_of_order_is_decided_in_this_method": false, "net_moment_μB_per_formula_unit": 0.0, "site_moments_μB": {"Gd1": [7.43, -7.43], "Gd2": [7.42, -7.42], "Gd3": [7.36, -7.36], "Mn": [3.48, -3.48]}, "with_spin_orbit": {"sizes_of_spin_moments_μB": {"Gd": 7.38, "Mn": 3.48}}, "without_it_on_the_same_k_points": {"sizes_of_spin_moments_μB": {"Gd": 7.4, "Mn": 3.48}}, "list_of_orders": [{"order": "the ground state's order (spins opposed in none of the Mn–Mn pairs at 2.69 Å, all of the Gd2–Gd3 pairs at 5.03 Å, all of the Gd1–Gd1 pairs at 5.27 Å and all of the Gd2–Mn pairs at 2.92 Å)", "energy_meV_per_magnetic_atom": -280}, {"order": "spins opposed in none of the Mn–Mn pairs at 2.69 Å, all of the Gd2–Gd3 pairs at 5.03 Å, none of the Gd1–Gd1 pairs at 5.27 Å and all of the Gd2–Mn pairs at 2.92 Å", "energy_meV_per_magnetic_atom": -279}, {"order": "Gd opposed to Mn (spins opposed in none of the Mn–Mn pairs at 2.69 Å, none of the Gd2–Gd3 pairs at 5.03 Å, none of the Gd1–Gd1 pairs at 5.27 Å and all of the Gd2–Mn pairs at 2.92 Å)", "energy_meV_per_magnetic_atom": -276}, {"order": "spins opposed in all of the Mn–Mn pairs at 2.69 Å, none of the Gd2–Gd3 pairs at 5.03 Å, all of the Gd1–Gd1 pairs at 5.27 Å and none of the Gd2–Mn pairs at 2.92 Å", "energy_meV_per_magnetic_atom": -194}, {"order": "parallel spins", "energy_meV_per_magnetic_atom": 0}]}, "ground_state": {"method": "r²SCAN+rVV10", "program": "dft", "energy_above_hull_meV_per_atom": 0}, "notes_on_the_results": {"notes": ["By their coarse meshes of k-points, the list's energies can be several meV off.", "The magnetic order is undecided, since the lowest states are too close to rank with confidence. One of them has a net moment of 20.4 μB per formula unit, and the values are for another. Mn spins are parallel out to 8.50 Å, and opposed in all of the Mn–Mn pairs at 8.80 Å and in all at 8.85 Å. Gd spins are parallel out to 4.25 Å, and opposed in all of the Gd2–Gd3 pairs at 5.03 Å and in none of the Gd2–Gd2 pairs at 5.20 Å.", "This is the lowest state found from 58 collinear starts. The list's distances and energies, per Gd or Mn atom, are from rougher runs with fewer k-points, on one structure close to the final one. With the two compared states relaxed and with the full k-points, this state lies 257 meV per Gd or Mn atom below parallel spins. The list leaves out further states, from −183 up."]}}